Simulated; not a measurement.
{"film": "amorphous InGaZnO₄ (cooled at 270 K/ps)", "defect": "one added F", "series": "Added F atoms in amorphous InGaZnO₄ (cooled at 270 K/ps), from site to site", "method": "Plane-wave PAW DFT in our DFT code, at the one k-point (¼, ¼, ¼) and at the film's own fixed lattice. r²SCAN found the structures, with the middle of a smooth cutoff at 330 eV in the searches and then at 540 eV. HSE06, DD-PBE0 and HISS are single points at those structures, at 510 eV. DD-PBE0 has 1/ε∞ = 0.279 of exact exchange, by the film's calculated ε∞, and HISS is a double range-separated hybrid. An even number of electrons was relaxed without spin, and then tested for a lower magnetic state in r²SCAN, but not in the hybrids. \"HSE06, relaxed\" is no single point, but has each structure converged again in HSE06. At each charge DFT relaxed starting structures about the site. Where a first round of those gave a form of the wanted sort, with an even number of electrons, a learned potential proposed more. The lowest form of that sort was taken, which needn't be the lowest in the cell. Where hops were searched, it then settled, step by step, into any lower minimum that it reaches with its charge kept, either over less than 0.2 eV or, if that minimum is no hop away, by a way no higher than its lowest hop. The film wasn't annealed about it. Only the ion F⁻ was searched, between the film's atoms or in the place of an O that it pushes out. The first starts lay within about 3.5 Å of the chosen O, and were followed wherever they relaxed to. A formation energy has the Fermi level at the same method's conduction edge, counts F from ½F₂ at rest, and has Kumagai and Oba's correction for a charge's images. The edges are from a 2×2×2 mesh through Γ. Electrons that spread over more than a quarter of the atoms are the band's, and give no value. Atoms' charges and spins, lengths and harmonic wavenumbers are r²SCAN's, the last with all but the defect's own atoms held. A free energy adds the ideal gases, those atoms' modes and an O₂'s spin states, less the chosen O's three modes for each O of the film that those atoms include or replace, and no other change in the film's vibrations or edges. To see whether the glass itself had relaxed, each of r²SCAN's forms was undone and relaxed, which can miss a gain. A form one hop away wasn't, and may include one. It's the end of a hop that was recorded, and others may end lower. In, Ga and Zn count as bonded to O, F or N within 2.65, 2.35 and 2.5 Å, and to Cl within 0.35 more. Two anions are bonded within 2.1 Å, or 2.3 with Cl. A metal's count of O leaves out an added O₂. Its bond to O is broken or made if it passes that length by 0.15 Å on both sides. Coordinates are in Å from the middle of the defect's anions, or from the O that has most of a lone hole, as are a form's distances to the chosen site and to other forms. The film's change leaves out any atom that is added or taken out, with its bonds.", "film's_making": "The film is modelled by 8 cubic, periodic and stoichiometric cells of 168 atoms, with no surface and no hydrogen of their own. A learned potential cooled each from a melt, at 270 K/ps from 1,900 to 700 K, at no pressure. r²SCAN relaxed the cells to zero pressure, though a cube keeps a shear stress of about 1 GPa, and aged them: it put a vacancy (neutral, and +2) or a proton at each O, or a hydride beside each metal atom, relaxed, undid that and relaxed again, and kept any form that was over 0.04 eV lower with no O–O or metal–metal bond. A wider search can still find lower ones. A sputtered or ALD film isn't made so, and its structure may differ.", "known_errors": "At 30 sites of ten such defects in three compositions, r²SCAN's search was repeated with up to twice the starts and other random shakes. Of their 55 forms, 51 kept their energy within 0.05 eV. The other four differed by 0.3 to 0.5 eV (20 to 35% of r²SCAN's mean gap), two each way, so a search can miss a lower form. In cells four times as large, relaxed again in r²SCAN at the lower cutoff and with no new search, 55 formation energies moved by 0.13 eV, and 39 levels by 0.12 (root mean squares; both about 9% of that gap). Those of charged added O, of two holes and of two trapped electrons moved by up to 0.5. At the same structures, 16 r²SCAN levels differed in VASP by 0.04 eV, and 47 formation energies by 0.08 (root mean squares; 3 and 6% of that gap).", "lab_check": "No energy or level of this defect in an amorphous film was compared with a measurement, so those and their trends with composition are unchecked. In crystals, the enthalpies of making ZnF₂ and GaF₃ from their metals' oxides and F₂, with O₂ given off, were compared with measured ones, at 298 K and with r²SCAN's harmonic modes. HSE06's were 2.5% off (0.05 eV for each F; a root mean square), within our bar of 0.2 eV, r²SCAN's and DD-PBE0's 3%, and HISS's 6%. HSE06's gap of amorphous InGaZnO₄ is 21% under measured ones, and DD-PBE0's and HISS's are 8 to 9% over.", "cell": {"atoms": "In24 Ga24 Zn24 O96", "side_Å": 13.06, "film's_density_g/cm³": 5.75}, "site": "cell 1, site 146, an O that was chosen at random, apart from its cell's others", "cell's_gap_eV": {"r²SCAN": 1.52, "HSE06": 2.63, "DD-PBE0": 3.61, "HISS": 3.57, "HSE06, relaxed": 2.67}, "calculated_static_permittivity_in_the_correction": 12.3, "charges": [{"charge": "−1", "starting_structures": "54", "it_is": "a fluoride ion", "its_anions": [{"atom": "F", "its_metals_(and_how_many_O_each_has)": "In at 2.15 Å (5 O), In at 2.16 Å (4 O), In at 2.55 Å (5 O)", "Bader_charge_e": -0.8}], "from_the_chosen_site_Å": 5.93, "film's_change": {"furthest_move": "O by 1.86 Å", "move_over_0.5_Å": "4 O, 1 In, 2 Zn and 1 Ga", "bonds_broken": "2 In–O, 2 Ga–O and 2 Zn–O", "bonds_made": "2 In–O, 1 Ga–O and 3 Zn–O"}, "atoms_within_3.5_Å_xyz": "F 0.00 0.00 0.00; In 0.98 0.55 1.83; In 0.37 -1.01 -1.87; In -2.50 -0.53 0.01; O 0.20 1.14 -2.34; O 1.57 2.14 0.37; O -1.46 -2.18 0.59; O -1.68 -0.85 -2.01; Ga 1.67 1.81 -1.43; O 0.58 -1.47 2.41; O -2.60 1.49 -0.43; O 1.43 -2.55 -1.02; O 2.88 -0.50 1.09; O -0.43 1.91 2.61; O -2.52 -0.12 2.08; Zn -1.98 1.46 -2.19; In 2.03 -2.49 1.26", "its_own_atoms'_wavenumbers_cm⁻¹": [432, 252, 189], "formation_energy_eV": {"r²SCAN": -3.69, "HSE06": -3.53, "DD-PBE0": -3.99, "HISS": -4.2, "HSE06, relaxed": -3.55}, "of_which_the_images'_correction_in_r²SCAN_eV": 0.07, "to_add_for_a_free_energy_eV": {"against": "1 bar of F₂"}}], "note_on_the_runs": "A run of rough relaxations has up to four, with the time of all and the steps of the longest.", "run_times": ["rough r²SCAN relaxations of a search, in our DFT code, 17 runs (168 to 169 atoms): 209 to 1,342 s each on 4 vCPUs (AMD EPYC, Intel Xeon).", "relaxations with a learned potential, and not DFT (169 atoms): 6 s on one shared H100.", "r²SCAN relaxation and single point, in our DFT code, 2 runs (168 to 169 atoms): 203 to 205 s each on 8 vCPUs (AMD EPYC).", "single points in HSE06, DD-PBE0, HISS, with the search for lower states, in our DFT code (169 atoms): 64 s on one H100.", "HSE06 relaxation and single point, in our DFT code (169 atoms): 23 s on one H100.", "r²SCAN force constants by finite differences, in our DFT code, 2 runs (168 to 169 atoms): 245 to 361 s each on 8 vCPUs (AMD EPYC).", "the molecule F₂ in each method, with its modes, in our DFT code (2 atoms): 166 s on 8 vCPUs (AMD EPYC).", "rough r²SCAN relaxations of a search, in our DFT code (168 atoms): 43 s on 8 vCPUs (AMD EPYC).", "r²SCAN relaxation and single point, in our DFT code (168 atoms): 14 s on one H100.", "single points in HSE06, DD-PBE0, HISS, with the search for lower states, in our DFT code (168 atoms): 38 s on one H200.", "HSE06 relaxation and single point, in our DFT code (168 atoms): 26 s on one H200.", "single points in r²SCAN, HSE06, DD-PBE0, HISS, with the search for lower states, in our DFT code (168 atoms): 129 s on one H100.", "single points in HSE06, with the search for lower states, in our DFT code (168 atoms): 36 s on one H200."]}